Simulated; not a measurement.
{"formula": "Sr3W2O9", "space_group": "R-3c", "property": "lattice thermal conductivity", "of": {"temperature_K": 300}, "method": {"name": "harmonic phonons by finite displacements in r²SCAN", "program": "Our DFT code for the forces and phonopy 4.13 for the interpolation, with our own scripts for the force constants and sums", "known_error": "In our tests of r²SCAN, 11 of 136 crystals with a measured structure had an imaginary mode, and in 7 crystals whose lowest mode was at 20i to 73i cm⁻¹, VASP's lay within 9 cm⁻¹ of it."}, "notes": ["The values leave out spin–orbit coupling.", "The remaining notes are on the crystal's structure and ground state.", "In a wide-gap oxide of Ti, V, Nb, Ta, Mo or W, the gap in r²SCAN is typically 0 to 15% below the measured edge of absorption, by our tests."], "caution": "Some of these results are doubtful; see the notes after them.", "values": {"conductivity_W_per_m_K": null}, "structure": {"cell": {"a": 9.769, "c": 13.559}, "sites": [["Sr", "18e", 0.3253, 0, 0.25], ["W", "12c", 0, 0, 0.1424], ["O", "18e", 0.8493, 0, 0.25], ["O", "36f", 0.005, 0.1706, 0.4132]], "relaxed_in": "r²SCAN", "starting_structure": "a calculated one from the Materials Project"}, "ground_state": {"method": "r²SCAN", "program": "our DFT code", "energy_above_hull_meV_per_atom": 68, "magnetic_order": "none"}, "notes_on_the_results": {"notes": ["No conductivity was calculated, since the Boltzmann equation needs every phonon to be real.", "There are imaginary modes at 2 of the 4 wavevectors that were calculated. The lowest calculated mode is 106i cm⁻¹ at Γ. It has 100% of its kinetic energy on O, and moves the atoms mostly perpendicular to c. O moves furthest. So the crystal would distort at 0 K, unless zero-point motion prevents it. Heat can make such a structure stable, which harmonic phonons can't show."]}, "run_times": {"this_property": ["Our DFT code, r²SCAN single point (28 atoms, 32 k-points): 18 s on 4 vCPUs (AMD EPYC).", "Our DFT code, r²SCAN single point, 68 runs: from 12 s (28 atoms, 32 k-points) to 34 s (56 atoms, 16 k-points) on 16 vCPUs (AMD EPYC), summing to 26 min.", "Our DFT code, r²SCAN DFPT permittivity and Born charges with their ground state (28 atoms, 32 k-points, further k-points of its own for the field's response): 20 s on 16 vCPUs (AMD EPYC).", "phonopy, phonon spectrum and thermal properties from given force constants (28 atoms): 5 s on 4 vCPUs (AMD EPYC).", "phonopy, phonon density of states from given force constants (28 atoms): 3 s on 4 vCPUs (AMD EPYC).", "Together these used 7.0 vCPU-hours."]}}